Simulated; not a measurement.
{"formula": "Ag2CdGeS4", "space_group": "Pna2_1", "property": "Seebeck coefficient against doping and temperature", "of": {"carriers": "holes"}, "method": {"name": "Boltzmann equation at a constant relaxation time, on HSE06's bands with spin–orbit coupling, as our own script fitted them to its levels and r²SCAN's", "program": "The DFT code and BoltzTraP2 26.3.1", "known_error": "In our only tests with gaps over 1 eV in r²SCAN, on three oxides and TiCoSb, whose gaps reach 2.2 eV, it fell short of all 14 measured coefficients, typically by a third. Our checks add no k-points between the lines that a note describes, so a value can occasionally be off by several times what they show, above all where many bands cross near an edge, as in a supercell."}, "notes": ["Each mass is that of one parabolic band with as many holes and the same conductivity or Seebeck coefficient.", "The values without an axis are for grains of all orientations side by side.", "While one sign of carrier conducts, the coefficient depends on how the relaxation time changes with energy, and not on its length. The second set of values has scattering in proportion to the density of states, which in doped crystals missed measurements by more, nearly always falling short, and sometimes had the wrong sign.", "The highest power factor is sought among the dopings of 10¹⁷ to 10²¹ per cm³ that give the coefficient the carriers' own sign, and leave the Fermi level within 0.5 eV of the gap.", "Doping only moves the Fermi level in the static crystal's bands, which is crude at 10²¹ per cm³. Phonon drag and polarons are left out, and whether the crystal can be so doped or so heated isn't calculated.", "The remaining notes are on the crystal's structure and ground state.", "r²SCAN puts Cu's and Ag's filled d levels too high, so such a compound's gap is typically 0.6 to 1.1 eV too narrow, and can close."], "structure": {"cell": {"a": 13.821, "b": 8.041, "c": 6.639}, "sites": [["Ag", "4a", 0.0758, 0.2413, 0], ["Ag", "4a", 0.1604, 0.9995, 0.482], ["Cd", "4a", 0.1583, 0.4877, 0.4908], ["Ge", "4a", 0.0902, 0.7424, 0.9971], ["S", "4a", 0.0606, 0.2417, 0.615], ["S", "4a", 0.092, 0.7455, 0.6621], ["S", "4a", 0.164, 0.5132, 0.1074], ["S", "4a", 0.1648, 0.973, 0.1041]], "relaxed_in": "r²SCAN", "starting_structure": "a calculated one from the Materials Project"}, "values": {"net_doping_per_cm3": [1e+18, 1e+19, 1e+20, 1e+21], "seebeck_coefficient_microvolt_per_K": {"300 K": [591, 393, 205, 72], "600 K": [691, 493, 298, 128], "900 K": [747, 549, 352, 167]}, "seebeck_coefficient_with_scattering_by_density_of_states_microvolt_per_K": {"300 K": [526, 330, 147, 16], "600 K": [617, 419, 225, 56], "900 K": [674, 476, 280, 97]}, "seebeck_coefficient_by_axis_microvolt_per_K": {"a": {"300 K": [579, 382, 194, 55], "600 K": [673, 475, 280, 112], "900 K": [730, 532, 335, 152]}, "b": {"300 K": [600, 402, 210, 77], "600 K": [698, 499, 304, 133], "900 K": [752, 554, 357, 170]}, "c": {"300 K": [598, 401, 215, 83], "600 K": [706, 508, 313, 139], "900 K": [760, 562, 365, 177]}}, "conductivity_over_relaxation_time_1e18_per_ohm_m_s": {"300 K": [0.02, 0.2, 2.0, 15], "600 K": [0.016, 0.16, 1.6, 13], "900 K": [0.013, 0.13, 1.2, 11]}, "conductivity_over_relaxation_time_by_axis_1e18_per_ohm_m_s": {"a": {"300 K": [0.025, 0.25, 2.4, 15], "600 K": [0.018, 0.18, 1.7, 13], "900 K": [0.013, 0.13, 1.3, 10]}, "b": {"300 K": [0.019, 0.19, 1.9, 16], "600 K": [0.016, 0.16, 1.6, 13], "900 K": [0.013, 0.13, 1.3, 11]}, "c": {"300 K": [0.016, 0.16, 1.6, 15], "600 K": [0.014, 0.14, 1.4, 13], "900 K": [0.012, 0.12, 1.2, 11]}}, "fermi_level_below_the_valence_band_top_eV": {"300 K": [-0.11, -0.05, 0.02, 0.15], "600 K": [-0.28, -0.16, -0.04, 0.12], "900 K": [-0.49, -0.31, -0.13, 0.07]}, "conductivity_mass_in_electron_masses": {"300 K": [1.4, 1.4, 1.4, 1.8], "600 K": [1.7, 1.7, 1.8, 2.2], "900 K": [2.2, 2.2, 2.3, 2.7]}, "seebeck_mass_in_electron_masses": {"300 K": [2.1, 2.1, 2.2, 2.5], "600 K": [2.3, 2.3, 2.3, 2.5], "900 K": [2.4, 2.4, 2.4, 2.4]}, "highest_power_factor_over_relaxation_time_1e10_W_per_m_K2_s": {"300 K": 9.3, "600 K": 22, "900 K": 29}, "doping_at_that_power_factor_per_cm3": {"300 K": 3e+20, "600 K": 7e+20, "900 K": 9e+20}, "seebeck_coefficient_at_that_power_factor_microvolt_per_K": {"300 K": 133, "600 K": 155, "900 K": 175}, "gap_of_these_bands_eV": 2.0}, "ground_state": {"method": "r²SCAN", "program": "dft", "energy_above_hull_meV_per_atom": 0, "magnetic_order": "none"}, "notes_on_the_results": {"notes": ["The bands are r²SCAN's, corrected by a fit to HSE06's own levels at 35 k-points. Near the edges the fit misses a point that is left out of it by about 6 meV, on average.", "The bands have a gap of 2.00 eV, against a gap of 1.30 eV in r²SCAN with spin–orbit coupling.", "The sums count the calculated bands' states within 1.2 eV of the band edges, with BoltzTraP2's limit on the Fermi function's argument (fd._FD_XMAX) set to 60. For the second set, our script finds the mean squared velocity at each energy in bins of 0.005 meV, on up to eight randomly shifted k-meshes.", "BoltzTraP2 interpolated the bands from 421 k-points that symmetry leaves distinct, and misses further points near the edges by about 2 meV. The crystal's lattice planes lie up to 13.8 Å apart, so each k-point near a band edge was put on a line of 16 across the zone, at right angles to those planes. As a check, the sums were repeated with lines of half as many, and with a Fourier series that is smoother from one line to the next, each time with other random shifts. That changes the given tables of Seebeck coefficients and conductivities by 3% or less, with a coefficient's size taken as at least 86 μV/K and at most 500."]}, "run_times": {"this_property": ["r²SCAN+SOC single point with band energies, 8 runs (32 atoms, 18 k-points): from 46 s (bands at 4 k-points) to 3.7 min (bands at 25 k-points) on 16 vCPUs, summing to 12 min.", "Gaussian-process model of a hybrid's correction to the bands, 3 runs: 1 to 2 s each on 4 vCPUs (AMD EPYC), summing to 4 s.", "HSE06+SOC single point with band energies, 5 runs (32 atoms, 8 k-points, bands at 6 k-points, light settings): 22 to 50 min each on 8 vCPUs, summing to 2.6 h.", "r²SCAN+SOC single point with band energies, 8 runs (32 atoms, 18 k-points): from 2.9 min (bands at 42 k-points) to 7.6 min (bands at 41 k-points) on 16 vCPUs (Intel Xeon), summing to 44 min.", "BoltzTraP2, band interpolation and Boltzmann transport, 3 runs (32 atoms, 42 bands): from 21 s to 35 s (both of those: 421 irreducible k-points) on 4 vCPUs (AMD EPYC), summing to 80 s.", "Together these used 36 vCPU-hours."]}}